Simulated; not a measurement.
{"material": "amorphous B₅₀Si₅₀ oxide", "family": "silicate glasses and oxynitrides", "design": {"base": "B", "second": "Si", "second_percent": 50, "third": null, "third_percent": 0, "fourth": null, "fourth_percent": 0, "nitrogen": 0}, "nominal_atomic_percent": {"B": 18.18, "O": 63.64, "Si": 18.18}, "method": "One cell of this glass, which learned potentials quenched from the melt and DFT then relaxed. One cell's values scatter about the glass's. Springs kept the hot anions from pairing. So fast a quench leaves more disorder than a real glass has, and the composition may really crystallise or unmix. VASP then calculated the cells in r²SCAN+rVV10 at one k-point, without spin. A learned potential proposes how the ions follow a strain or a field, and directions in which it slides are pinned. That can leave one cell's modulus a fifth too high. The moduli are Voigt's averages, an upper bound. Neighbours are counted within 1.32 times the cation's usual distance to its three nearest anions, and their means are over the cations. The mean bond length averages each kind of bond's median. The formation energy is from the elements' crystals and molecules, with no correction. The electrons' responses are plain r²SCAN's. The spectrum is of independent electrons on a finer mesh, with the empty bands raised by HSE06's shift. Tauc's line is fitted where α is 30,000 to 200,000 per cm, and no gap is given where it ends well below the cells' lowest transitions. The index is at 633 nm, from ε∞ in a finite field, with that spectrum's dispersion.", "check_against_measurements": {"summary": "Against measurements on dense films and bulk glasses of oxides and oxynitrides, this method's mean error, and its root-mean-square error in a change, were: density 1% low and 5% (45 cases); Young's modulus 18% low and 21% (29 cases); index 1% high and 3% (34 cases); dielectric constant κ 3% low and 37% (76 cases); Tauc gap 13% low and 23% (31 cases, and 1 with no value). Over amorphous materials of all sorts, they were 1% high and 2% for 50 bond lengths, and 1% high and 13% for 53 coordination numbers. No formation energy or thermal conductivity was compared.", "properties": {"density": {"bar": "met", "least_change_taken_as_resolved": "12%"}, "Young's modulus": {"bar": "missed, with an error in a change of 21% (23% among films), against a bar of 11% and 64% for predicting no change", "least_change_taken_as_resolved": "26%"}, "refractive index": {"bar": "missed, with an error in a change of 4.1% among films, against a bar of 3.5% and 19% for predicting no change", "least_change_taken_as_resolved": "7%"}, "dielectric constant κ": {"bar": "missed, with an error in a change of 37% (45% among films), against a bar of 15% and 90% for predicting no change", "least_change_taken_as_resolved": "57%"}, "Tauc gap": {"bar": "missed, with an error in a change of 23%, against a bar of 9% and 39% for predicting no change", "least_change_taken_as_resolved": "26%"}, "mean bond length": {"bar": "missed, with an error in a change of 2.7% among films, against a bar of 2% and 22% for predicting no change", "least_change_taken_as_resolved": "4%"}, "mean coordination number": {"bar": "missed, with an error in a change of 13% (15% among films), against a bar of 10% and 69% for predicting no change", "least_change_taken_as_resolved": "17%"}}}, "atoms_in_the_cell": {"B": 18, "O": 63, "Si": 18}, "density_g_per_cm3": 2.008, "youngs_modulus_gpa": 38.95, "mean_coordination": 3.5, "mean_bond_length_angstrom": 1.513, "formation_energy_ev_per_atom": -2.75, "static_dielectric_constant": 3.486, "refractive_index": 1.453, "tauc_gap_ev": 8.284, "bulk_modulus_gpa": 26.223, "shear_modulus_gpa": 15.55, "electronic_dielectric_constant": 2.091, "hse06_gap_between_levels_at_gamma_ev": 7.534, "failures": [], "structure_from_the_learned_potential": {"cubic_cell_side_angstrom": 11.238, "positions_angstrom": {"B": [[4.014, 1.175, 10.523], [8.501, 3.477, 11.108], [1.672, 8.547, 1.61], [6.984, 2.45, 3.258], [1.835, 0.594, 7.058], [11.137, 3.874, 7.85], [2.907, 3.193, 9.34], [9.058, 4.046, 3.442], [8.351, 0.409, 0.513], [8.662, 5.701, 10.11], [7.465, 8.694, 4.79], [7.791, 5.423, 7.789], [7.91, 9.209, 7.314], [5.18, 7.829, 5.327], [10.394, 8.003, 1.644], [8.263, 8.807, 2.423], [1.245, 2.523, 2.735], [1.575, 2.364, 5.191]], "O": [[0.346, 1.113, 10.561], [8.261, 8.059, 7.989], [9.674, 2.786, 11.138], [3.262, 8.7, 9.575], [0.179, 2.758, 8.548], [4.134, 6.394, 8.651], [2.688, 5.437, 1.055], [4.497, 2.175, 6.579], [3.481, 11.17, 10.471], [5.458, 10.961, 5.584], [10.374, 3.826, 6.711], [10.059, 6.713, 1.935], [1.266, 1.469, 6.179], [2.877, 3.682, 8.068], [3.612, 2.059, 9.567], [2.445, 3.401, 5.453], [8.374, 8.802, 3.784], [7.297, 0.761, 1.309], [8.844, 7.028, 10.365], [7.267, 2.886, 11.014], [8.534, 4.848, 11.132], [0.905, 2.19, 4.014], [3.948, 0.974, 4.278], [1.929, 6.515, 10.123], [9.571, 4.865, 4.405], [2.108, 8.028, 2.81], [7.809, 10.395, 7.996], [6.228, 8.191, 4.523], [0.775, 5.208, 2.881], [2.228, 3.816, 10.337], [8.251, 5.448, 6.508], [3.916, 7.874, 4.818], [9.837, 0.674, 8.609], [5.321, 10.373, 2.826], [9.426, 8.941, 1.721], [9.608, 9.506, 9.727], [5.038, 9.4, 0.309], [2.389, 3.262, 2.507], [4.972, 1.545, 0.198], [3.315, 5.758, 3.482], [9.651, 4.149, 2.212], [6.471, 5.482, 8.093], [0.431, 5.054, 8.297], [6.637, 1.294, 3.897], [2.492, 9.281, 0.812], [5.423, 7.356, 6.576], [0.416, 2.135, 1.711], [0.2, 5.049, 0.337], [10.767, 7.512, 8.619], [1.206, 0.321, 8.226], [0.392, 8.378, 1.204], [6.224, 2.881, 2.185], [8.699, 5.241, 8.804], [4.469, 4.869, 6.447], [7.805, 9.207, 5.983], [9.631, 0.48, 1.005], [1.859, 7.223, 7.645], [3.03, 11.232, 6.762], [7.1, 8.778, 1.73], [4.678, 7.793, 2.3], [10.816, 6.37, 6.238], [8.011, 0.141, 10.459], [8.051, 3.168, 3.723]], "Si": [[3.563, 9.614, 10.894], [3.589, 3.526, 6.627], [2.338, 4.887, 2.537], [9.369, 8.015, 9.192], [10.66, 1.65, 0.539], [1.729, 5.19, 11.009], [0.073, 1.215, 8.968], [3.505, 7.377, 3.329], [2.81, 7.256, 8.989], [9.759, 5.144, 5.965], [5.411, 0.235, 3.987], [10.781, 5.281, 1.823], [6.37, 2.018, 0.813], [8.818, 10.816, 9.191], [5.525, 9.087, 1.824], [5.101, 6.015, 7.418], [0.373, 6.553, 7.656], [4.192, 0.723, 5.911]]}}, "structure_relaxed_by_dft": {"cubic_cell_side_angstrom": 11.221, "positions_angstrom": {"B": [[3.984, 1.178, 10.474], [8.51, 3.469, 11.079], [1.674, 8.528, 1.58], [6.912, 2.467, 3.23], [1.787, 0.534, 7.045], [11.151, 3.838, 7.866], [2.868, 3.21, 9.322], [9.048, 3.997, 3.422], [8.321, 0.418, 0.584], [8.704, 5.705, 10.098], [7.456, 8.762, 4.797], [7.821, 5.403, 7.774], [7.888, 9.203, 7.34], [5.187, 7.831, 5.31], [10.379, 7.982, 1.637], [8.263, 8.864, 2.429], [1.262, 2.526, 2.736], [1.557, 2.377, 5.193]], "O": [[0.319, 1.047, 10.558], [8.283, 8.048, 7.986], [9.693, 2.788, 11.098], [3.297, 8.683, 9.518], [0.232, 2.725, 8.567], [4.164, 6.364, 8.628], [2.686, 5.445, 1.062], [4.402, 2.126, 6.582], [3.467, 11.147, 10.443], [5.408, 10.931, 5.56], [10.387, 3.771, 6.726], [10.027, 6.701, 1.962], [1.297, 1.466, 6.178], [2.864, 3.728, 8.059], [3.525, 2.044, 9.53], [2.403, 3.439, 5.457], [8.362, 8.923, 3.791], [7.243, 0.782, 1.346], [8.921, 7.029, 10.358], [7.282, 2.863, 10.992], [8.528, 4.841, 11.103], [0.895, 2.195, 4.01], [3.844, 0.938, 4.282], [1.955, 6.521, 10.1], [9.596, 4.773, 4.401], [2.115, 8.044, 2.797], [7.743, 10.365, 8.06], [6.229, 8.233, 4.515], [0.781, 5.188, 2.879], [2.21, 3.827, 10.334], [8.276, 5.406, 6.49], [3.917, 7.895, 4.809], [9.753, 0.722, 8.625], [5.252, 10.374, 2.797], [9.429, 8.94, 1.722], [9.648, 9.516, 9.689], [5.038, 9.379, 0.284], [2.418, 3.261, 2.526], [4.955, 1.575, 0.141], [3.324, 5.765, 3.484], [9.643, 4.124, 2.192], [6.5, 5.464, 8.079], [0.436, 5.034, 8.311], [6.521, 1.331, 3.881], [2.488, 9.252, 0.767], [5.444, 7.311, 6.538], [0.457, 2.149, 1.69], [0.196, 5.088, 0.334], [10.801, 7.518, 8.564], [1.113, 0.251, 8.187], [0.398, 8.321, 1.178], [6.158, 2.915, 2.154], [8.736, 5.257, 8.787], [4.508, 4.822, 6.431], [7.776, 9.229, 6.011], [9.592, 0.537, 1.089], [1.901, 7.172, 7.602], [2.977, 11.126, 6.762], [7.098, 8.822, 1.736], [4.686, 7.782, 2.291], [10.842, 6.302, 6.209], [8.002, 0.092, 10.521], [8.015, 3.144, 3.674]], "Si": [[3.565, 9.593, 10.845], [3.563, 3.522, 6.62], [2.351, 4.883, 2.544], [9.414, 8.015, 9.167], [10.652, 1.651, 0.553], [1.728, 5.209, 10.995], [0.041, 1.185, 8.968], [3.504, 7.385, 3.323], [2.841, 7.232, 8.952], [9.779, 5.077, 5.952], [5.326, 0.244, 3.968], [10.763, 5.274, 1.827], [6.336, 2.036, 0.796], [8.783, 10.805, 9.219], [5.515, 9.089, 1.809], [5.13, 5.979, 7.396], [0.407, 6.518, 7.628], [4.118, 0.669, 5.912]]}}, "run_times": ["melt and quench on the learned potential PET-MAD-S 1.6, 6 runs (99 atoms): 2,762 to 7,239 s each on 4 vCPUs (AMD EPYC, Intel Xeon).", "r²SCAN+rVV10 relaxation in VASP, 6 runs (99 atoms): 215 to 716 s each on 16 vCPUs (AMD EPYC, Intel Xeon).", "r²SCAN response to a field in VASP, 4 runs (99 atoms): 740 to 1,401 s each on 16 vCPUs (AMD EPYC, Intel Xeon).", "r²SCAN response to a field in VASP (again, by damped steps, as the Born charges had missed their sum rule), 3 runs (99 atoms): 1,922 to 1,981 s each on 16 vCPUs (AMD EPYC).", "r²SCAN+rVV10 force constants in VASP, 4 runs (99 atoms): 458 to 884 s each on 16 vCPUs (AMD EPYC, Intel Xeon).", "r²SCAN+rVV10 elastic constants in VASP, 6 runs (99 atoms): 448 to 1,184 s each on 16 vCPUs (AMD EPYC, Intel Xeon).", "HSE06 levels in VASP, 4 runs (99 atoms): 83 to 124 s each on 16 vCPUs (AMD EPYC, Intel Xeon).", "r²SCAN optical spectrum in VASP, 4 runs (99 atoms): 341 to 618 s each on 16 vCPUs (AMD EPYC, Intel Xeon)."]}